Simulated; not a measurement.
{"formula": "NaSc3Br8", "space_group": "Cmc2_1", "property": "magnetic ground state among collinear orders", "method": {"name": "r²SCAN+rVV10", "program": "dft", "known_error": "On insulators without a U in our tests, it told rightly whether a magnet has a net moment or is an antiferromagnet in 124 of 135, missed measured ordered moments by 0.4 μB on average, and gave an order to 9 of 22 that really have none. Its competing phases and elements may have used any of our builds. Put on one zero, their energies agreed within 0.13 meV per atom in nine of ten, but about one magnetic run in fifty ended in another state."}, "notes": ["The moments are spins alone, and a site's is that within a sphere whose radius is about 0.4 of its atom's shortest bond.", "A label such as Sc2 counts that element's sites, in the structure's order.", "Without a U, the gap in r²SCAN+rVV10 of a compound with moments on an open d shell can be several times too narrow."], "caution": "Some of these results are doubtful; see the notes after them.", "values": {"magnetic_order": "antiferromagnetic", "kind_of_order_is_decided_in_this_method": false, "net_moment_μB_per_formula_unit": 0.0, "site_moments_μB": {"Sc2": [0.4, -0.4], "Sc1": [0.46, -0.46]}, "list_of_orders": [{"order": "parallel spins", "energy_meV_per_magnetic_atom": 0}, {"order": "spins opposed in none of the Sc–Sc pairs at 3.94 Å and half at 7.01 Å", "energy_meV_per_magnetic_atom": 0.5}, {"order": "spins opposed in none of the Sc–Sc pairs at 3.94 Å and all at 7.01 Å", "energy_meV_per_magnetic_atom": 1.1}, {"order": "the ground state's order (spins opposed in 2/3 of the Sc–Sc pairs at 3.94 Å and 2/3 at 7.01 Å)", "energy_meV_per_magnetic_atom": 14.5}]}, "structure": {"cell": {"a": 7.769, "b": 13.013, "c": 13.341}, "sites": [["Na", "4a", 0, 0.157, 0], ["Sc", "4a", 0, 0.3115, 0.2585], ["Sc", "8b", 0.2417, 0.0898, 0.2614], ["Br", "4a", 0, 0.0036, 0.6493], ["Br", "4a", 0, 0.155, 0.3952], ["Br", "4a", 0, 0.3362, 0.8749], ["Br", "4a", 0, 0.4991, 0.1471], ["Br", "8b", 0.2352, 0.4148, 0.3724], ["Br", "8b", 0.2491, 0.2505, 0.6358]], "relaxed_in": "r²SCAN+rVV10", "starting_structure": "a calculated one from the Alexandria database"}, "ground_state": {"method": "r²SCAN+rVV10", "program": "dft", "energy_above_hull_meV_per_atom": 11}, "notes_on_the_results": {"notes": ["The lowest orders lie so close that the rougher and the final runs rank them differently, so the kind of order isn't decided.", "By their coarse meshes of k-points, the list's energies can be several meV off.", "The crystal's relaxation began in space group P6_3mc with 24 atoms in the primitive cell, and didn't keep that symmetry.", "Spins are parallel out to 4.01 Å, and opposed in all of the Sc1–Sc2 pairs at 4.14 Å.", "This is the lowest state found from 13 collinear starts. The list's distances and energies, per Sc, are from rougher runs with fewer k-points, on the structure to which parallel spins first relaxed. With the two compared states relaxed and with the full k-points, this state lies 1.8 meV per Sc below parallel spins. The list leaves out further states, from +16.2 up.", "This order ends lower than in the list, after a relaxation that strains the crystal by up to 2.0% and shifts atoms by up to 0.23 Å.", "Parallel spins gain 13.5 meV per Sc by a distortion that changes the crystal's symmetry, to which an opposed order led, and the comparison allows for that."]}}